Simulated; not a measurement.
{"series": "Capture at the levels of Ir_Ga in In₀.₅Ga₀.₅As, with In and Ga in alternate (001) planes (the real alloy is mostly random)", "what_changes": "the charge", "about": "These values are gathered from the members' own records, and the series may have further members that aren't given here. A pair of members is compared in the methods that have both. The methods disagree on it if two put it in opposite orders, each by more than any stated margin, and it's otherwise too close to tell if one is within that margin. Signs are counted likewise. A percentage is null where the mean size is within the margin. Agreement between methods doesn't show that they're right.", "quantities": [{"quantity": "the level above the valence band, in eV", "methods_and_checks": ["DFT, in supercells of 120 to 224 sites, with the screened hybrid HSE06, r²SCAN with 1/ε∞ of exact exchange (DD-r²SCAN), the middle-range hybrid HISS and plain r²SCAN. Each has its own band edges and its own curves, along the line between the two charges' minima. A small v is a vacancy. HSE06's levels passed their lab check, missing 55 measured ones, mostly in Si, Ge and GaN, by 0.13 eV on average (10% of the gap), while HISS's and r²SCAN's failed it. HSE06's differences within a host missed by 0.14 eV, nearly their own mean size, its only three in oxides were about 0.4 eV too shallow, and no gate oxide or silicon nitride was checked."], "members": [{"member": "(+2/+1)", "note": "It's outside the gap in r²SCAN.", "HSE06": 0.04, "DD-r²SCAN": 0.08, "HISS": 0.05, "r²SCAN": -0.03}, {"member": "(+1/0)", "note": "Its own record has further notes. It's outside the gap in r²SCAN.", "HSE06": 0.39, "DD-r²SCAN": 0.42, "HISS": 0.39}]}, {"quantity": "the mean of the two charges' relaxation energies, in eV", "methods_and_checks": ["DFT, in supercells of 120 to 224 sites, with the screened hybrid HSE06, r²SCAN with 1/ε∞ of exact exchange (DD-r²SCAN), the middle-range hybrid HISS and plain r²SCAN. Each has its own band edges and its own curves, along the line between the two charges' minima. A small v is a vacancy. These missed their lab check: 20 in HSE06, mostly in GaN, were too large by 0.17 eV on average (53% of their mean), as an offset and not a factor, though changes within a host were good to 28%."], "members": [{"member": "(+2/+1)", "HSE06": 0.15, "DD-r²SCAN": 0.14, "r²SCAN": 0.12}, {"member": "(+1/0)", "note": "Its own record has further notes.", "HSE06": 0.15, "DD-r²SCAN": 0.14, "r²SCAN": 0.12}]}, {"quantity": "the classical barrier to capturing an electron, in eV, where the level is in the gap and the curves give one under 2.5", "methods_and_checks": ["DFT, in supercells of 120 to 224 sites, with the screened hybrid HSE06, r²SCAN with 1/ε∞ of exact exchange (DD-r²SCAN), the middle-range hybrid HISS and plain r²SCAN. Each has its own band edges and its own curves, along the line between the two charges' minima. A small v is a vacancy. These missed their lab check: half of 16 in HSE06 were 0.12 to 2.3 eV where the measured activation energy is under 0.09, so a high one doesn't show that the real capture is slow."], "members": [{"member": "(+2/+1)", "note": "HSE06's, DD-r²SCAN's and HISS's rest on an extended curve."}, {"member": "(+1/0)", "note": "Its own record has further notes. HISS's rests on an extended curve.", "HSE06": 0.01, "DD-r²SCAN": 0.01}]}, {"quantity": "the classical barrier to capturing a hole, in eV, where the level is in the gap and the curves give one under 2.5", "methods_and_checks": ["DFT, in supercells of 120 to 224 sites, with the screened hybrid HSE06, r²SCAN with 1/ε∞ of exact exchange (DD-r²SCAN), the middle-range hybrid HISS and plain r²SCAN. Each has its own band edges and its own curves, along the line between the two charges' minima. A small v is a vacancy. These missed their lab check: half of 16 in HSE06 were 0.12 to 2.3 eV where the measured activation energy is under 0.09, so a high one doesn't show that the real capture is slow."], "members": [{"member": "(+2/+1)", "HSE06": 0.02, "DD-r²SCAN": 0.01, "HISS": 0.03}, {"member": "(+1/0)", "note": "Its own record has further notes. HSE06's, DD-r²SCAN's and HISS's rest on an extended curve.", "HISS": 0.07}]}]}